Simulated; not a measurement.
{"formula": "Cs2SnBr6", "space_group": "Fm-3m", "property": "an insulator's quasiparticle gap, with spin–orbit coupling", "method": {"name": "G₀W₀ with spin–orbit coupling, starting from the crystal as relaxed in r²SCAN+rVV10", "program": "dft", "run_in": "G₀W₀ with spin–orbit coupling", "as_run": ["G₀W₀ from r²SCAN, by the DFT code, on the structure that r²SCAN+rVV10 relaxed in the DFT code, with the screening's full dependence on frequency and without phonons. Each band edge is then moved as spin–orbit coupling moves it in r²SCAN."], "by_quantity": ["band gap, least direct gap: G₀W₀ from r²SCAN, plus r²SCAN's shift by spin–orbit coupling"], "in_general": "One step of many-body perturbation theory corrects the band edges, usually r²SCAN's. With elements beyond Ni, each then moves as spin–orbit coupling moves it in r²SCAN. Excitons and phonons are left out. On 23 heavy-atom crystals it missed measured gaps by 0.2 eV on average and 0.9 at worst, mostly too wide. Beyond those, CsF's was 0.8 too narrow. Copper's filled d levels make gaps about 1 eV too narrow, probably partly because our basis is incomplete. The DFT code calculates the quasiparticle levels, and r²SCAN's with and without the coupling. Our own scripts extrapolate the first in plane waves and k-points, interpolate them onto the crystal's denser bands, and add the coupling's effect.", "caveats": ["No parameter was fitted to measurement, but r²SCAN is G₀W₀'s usual start here because it came nearest to measured gaps in tests, which may have included this crystal."]}, "notes": ["G₀W₀ from r²SCAN, by the DFT code, on the structure that r²SCAN+rVV10 relaxed in the DFT code, with the screening's full dependence on frequency and without phonons. Each band edge is then moved as spin–orbit coupling moves it in r²SCAN."], "caution": "Some of these results are doubtful; see the notes after them.", "values": {"band_gap_by_G₀W₀_plus_r²SCAN's_shift_by_spin–orbit_coupling_in_eV": 3.49, "least_direct_gap_by_G₀W₀_plus_r²SCAN's_shift_by_spin–orbit_coupling_in_eV": 3.5, "excess_of_the_least_direct_gap_over_the_band_gap_by_G₀W₀_plus_r²SCAN's_shift_by_spin–orbit_coupling_in_eV": 0.02}, "structure": {"cell": {"a": 10.778}, "sites": [["Cs", "8c", 0.25, 0.25, 0.25], ["Sn", "4a", 0, 0, 0], ["Br", "24e", 0.2434, 0, 0]], "relaxed_in": "r²SCAN+rVV10", "starting_structure": "a calculated one from the Materials Project"}, "notes_on_the_results": {"notes": ["Band gap in G₀W₀, with spin–orbit coupling: 3.49 eV, indirect, from a point near k = (0.33, 0, 0) to Γ. At their nearest, the two edges' k-points lie 0.19 Å⁻¹ apart. The least direct gap is 3.50 eV, at Γ. Other k-points, in another valley or along a flat band, lie so near an edge in energy that whether the gap is direct is too close to tell. Here k is in the reciprocal axes of the conventional cell. Without the coupling the band gap is 3.58 eV. The steps and the error that follow are of that gap.", "In r²SCAN without rVV10, G₀W₀'s two edge states lie 1.70 eV apart. With bare exact exchange in place of r²SCAN's exchange and correlation they would lie 8.5 eV apart, so screening takes back 4.9 eV. The quasiparticles' weights Z are 0.78 at the top and 0.82 at the bottom.", "Convergence: 16 k-points, with the screening and the empty bands cut off at 100 eV, give an unconverged 3.43 eV. Extrapolating the mesh, from 8 and 16 points, changes that by +0.04 eV. Extrapolating the basis, by runs with harder PAW files and cutoffs of up to 260 eV on a coarser mesh, and by a remainder that is fitted to higher cutoffs in small cells, changes it by +0.10 eV. An edge lies between the mesh's points, where the correction is interpolated. The numerical error is about ±0.07 eV, mostly from the basis.", "G₀W₀ more than doubles r²SCAN's gap, so it depends more than usual on that start. In our tests on 14 such crystals, a start from HSE06 gave 0.1 to 1.3 eV more, with a median of 0.45."], "on_the_method": {"caveats": ["An edge lies between the mesh's points, where the correction is interpolated. The numerical error is about ±0.07 eV, mostly from the basis.", "G₀W₀ more than doubles r²SCAN's gap, so it depends more than usual on that start. In our tests on 14 such crystals, a start from HSE06 gave 0.1 to 1.3 eV more, with a median of 0.45."], "uncertainty_of_the_calculation": {"band gap": "0.07 eV"}}}, "run_times": {"this_calculation": ["G₀W₀@r²SCAN quasiparticle energies with their ground state, 5 runs (9 atoms): from 10 s (1 k-point, 748 bands, 100 eV screening cutoff) to 53 s (1 k-point, 1,577 bands, 165 eV screening cutoff) on 4 vCPUs (AMD EPYC), summing to 2.5 min.", "G₀W₀@r²SCAN quasiparticle energies with their ground state (9 atoms, 1 k-point, 3,050 bands, 260 eV screening cutoff): 41 s on 16 vCPUs (Intel Xeon).", "r²SCAN+rVV10 single point with band energies (9 atoms, 3×3×3 k-mesh, bands at 1 k-point): 5 s on 4 vCPUs (AMD EPYC).", "r²SCAN single point, 2 runs (9 atoms): 5 s (5×5×5 k-mesh) and 6 s (3×3×3 k-mesh) on 4 vCPUs (AMD EPYC).", "r²SCAN single point with band energies, 2 runs (9 atoms, 3×3×3 k-mesh): 4 s (bands at 2 k-points) and 7 s (bands at 20 k-points) on 4 vCPUs (AMD EPYC).", "r²SCAN+SOC single point with band energies (9 atoms, 3×3×3 k-mesh, with a search for the band edges over many further k-points): 6 s on 16 vCPUs (AMD EPYC).", "Together these used 24 vCPU-minutes."]}}